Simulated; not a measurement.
{"formula": "Ca2TaVO6", "space_group": "P-1", "property": "dielectric response", "method": {"name": "r²SCAN+U (U = 1 eV on V) finite displacements for the vibrations and the Born charges, by forces and Berry phases, and HSE06 perturbation theory for the electronic permittivity, at 0 K, in its magnetic order", "program": "dft", "known_error": "In our tests of this method on magnetic insulators in which HSE06 gave a value, most of them with a U, the electronic permittivity was typically 5% from the measured one (12 crystals, whose mean errors reached 10%), and the static one typically 7% (15, many measured at room temperature, whose mean errors reached 21%)."}, "notes": ["Perturbation theory here doesn't take r²SCAN with spin, so the electronic permittivity is HSE06's, on the same structure.", "The indices and the reflectance, at normal incidence, hold well below the gap and above the vibrations, and the polarisability is by Clausius and Mossotti's relation. A single permittivity is a mean over directions, and the single index and the reflectance follow from the mean electronic permittivity. The principal indices are listed lowest first, and the birefringence is their spread.", "Tensors have x along a and y in the plane of a and b, and a Born tensor is that of the atom at its site's listed position, with a row for each direction of the field. An element's sites are numbered in the structure's order.", "The listed frequencies are harmonic, at Γ and transverse, with each degenerate set given once. Stability away from Γ wasn't calculated.", "The values leave out spin–orbit coupling.", "The remaining notes are on the crystal's structure and ground state.", "In our tests on oxides, the gap in r²SCAN with a U missed measured ones by 0.5 eV on average, and was about as often too wide as too narrow.", "r²SCAN+U can choose the wrong magnetic order, or give one to a crystal that really has none.", "With a U, an order of the d orbitals can distort a crystal far more than it really does."], "caution": "Some of these results are doubtful; see the notes after them.", "structure": {"cell": {"a": 5.434, "b": 5.595, "c": 7.693, "alpha": 90.08, "beta": 90.12, "gamma": 90.15}, "sites": [["Ca", "2i", 0.0089, 0.5409, 0.2499], ["Ca", "2i", 0.4867, 0.0611, 0.2505], ["Ta", "1a", 0, 0, 0], ["Ta", "1b", 0, 0, 0.5], ["V", "1e", 0.5, 0.5, 0], ["V", "1h", 0.5, 0.5, 0.5], ["O", "2i", 0.0928, 0.0279, 0.7502], ["O", "2i", 0.1965, 0.2865, 0.0489], ["O", "2i", 0.1995, 0.2899, 0.4537], ["O", "2i", 0.289, 0.802, 0.4545], ["O", "2i", 0.2917, 0.7982, 0.0446], ["O", "2i", 0.4172, 0.5239, 0.75]], "relaxed_in": "r²SCAN+U (U = 1 eV on V)", "starting_structure": "a calculated one from the Materials Project"}, "values": {"static_permittivity": 23.7, "electronic_permittivity": 4.53, "ionic_permittivity": 19.2, "refractive_index": 2.13, "principal_refractive_indices": [2.093, 2.108, 2.183], "birefringence": 0.09, "reflectance_below_the_gap": 0.13, "electronic_polarisability_Å3_per_formula_unit": 15.1, "static_permittivity_tensor": [[19.5, 0.7, -0.2], [0.7, 20.5, 0], [-0.2, 0, 31.0]], "electronic_permittivity_tensor": [[4.38, -0.01, 0], [-0.01, 4.44, 0.02], [0, 0.02, 4.76]], "born_charges_e": [{"site": "Ca1", "mean": 2.48, "tensor": [[2.33, -0.06, 0], [-0.22, 2.69, 0.03], [0.02, 0.03, 2.43]]}, {"site": "Ca2", "mean": 2.43, "tensor": [[2.67, 0.19, 0], [0.14, 2.22, 0.01], [-0.02, -0.05, 2.4]]}, {"site": "Ta1", "mean": 6.93, "tensor": [[6.79, 0.35, 0.78], [-0.45, 7.02, 0.13], [-0.49, -0.11, 6.97]]}, {"site": "Ta2", "mean": 6.93, "tensor": [[6.81, 0.55, -0.82], [-0.3, 6.97, -0.05], [0.42, 0.21, 7.02]]}, {"site": "V1", "mean": 3.94, "tensor": [[3.4, -0.78, -0.07], [-0.45, 3.81, 0.12], [0.5, -0.58, 4.6]]}, {"site": "V2", "mean": 4.0, "tensor": [[3.73, 0.4, 0.03], [0.65, 3.51, 0.37], [-0.62, -0.16, 4.78]]}, {"site": "O1", "mean": -2.84, "tensor": [[-1.83, 0.01, 0.02], [0.12, -1.6, 0.02], [0.02, 0.02, -5.1]]}, {"site": "O2", "mean": -2.52, "tensor": [[-2.56, -1.25, -0.25], [-1.08, -3.3, -0.38], [-0.04, -0.23, -1.69]]}, {"site": "O3", "mean": -2.69, "tensor": [[-2.75, -1.44, 0.16], [-1.29, -3.37, 0.24], [0.13, 0.19, -1.94]]}, {"site": "O4", "mean": -2.48, "tensor": [[-3.13, 1.02, 0.22], [1.26, -2.66, -0.13], [0.1, -0.03, -1.66]]}, {"site": "O5", "mean": -2.67, "tensor": [[-3.2, 1.28, -0.11], [1.45, -2.91, 0.02], [-0.12, -0.03, -1.89]]}, {"site": "O6", "mean": -2.61, "tensor": [[-1.9, -0.01, 0.01], [-0.12, -1.73, -0.1], [0.01, 0.41, -4.22]]}], "infrared_active_frequencies_cm-1": [108, 122, 135, 143, 147, 162, 183, 203, 213, 226, 250, 271, 273, 279, 287, 292, 315, 321, 327, 329, 345, 357, 365, 371, 429, 434, 468, 489, 539, 545, 577, 589, 603], "permittivity_that_each_adds": [0.24, 0.93, 0.21, 0.94, 0.16, 0.94, 1.97, 0.88, 1.08, 0.39, 0.48, 1.13, 0.57, 1.66, 1.05, 0.37, 0.27, 0.31, 0.66, 1.08, 0.15, 0.55, 0.2, 0.97, 0.03, 0.13, 0.31, 0.05, 0.02, 0.22, 0.41, 0.41, 0.38], "other_optical_frequencies_cm-1": [153, 172, 186, 190, 202, 208, 231, 233, 259, 295, 323, 346, 356, 361, 447, 448, 464, 481, 551, 619, 629, 692, 786, 864], "highest_polar_longitudinal_frequency_cm-1": 779}, "ground_state": {"method": "r²SCAN+U", "program": "dft", "energy_above_hull_meV_per_atom": 14, "magnetic_order": "antiferromagnetic"}, "notes_on_the_results": {"notes": ["Of the 19.2 that the ions add to the mean permittivity, 1.97 comes from the vibration at 183 cm⁻¹ (kinetic energy 68% Ca and 16% O) and 1.66 from that at 279 cm⁻¹ (55% O and 34% V). The lowest vibration that adds 0.1 or more is at 108 cm⁻¹ (57% Ta, 19% O, 12% Ca and 12% V), and adds 0.24. The polar vibrations' mean frequency, weighted by what each adds and taken over inverse squares, is 217 cm⁻¹.", "The lowest optical vibration's kinetic energy is 57% Ta, 19% O, 12% Ca and 12% V, and the highest one's 100% O.", "Where the gap without exact exchange is narrow or closed, as it is here, HSE06's electronic permittivity can be far off.", "The structure's symmetry forbids piezoelectricity.", "For comparison, the crystal was relaxed again and calculated wholly in PBEsol, with a U of 2.4 eV on V. Its volume there is 1.1% smaller, and its space group is P2_1/m. Its gap on the k-mesh is then 1.27 eV. That gives a mean electronic permittivity of 6.08 and a static one of 24.1, with the lowest vibration at 105 cm⁻¹. That relaxation, and any run in PBEsol with phonons or Berry phases, count in this record's times, but not in its values.", "The remaining notes are on the crystal's structure and ground state.", "The crystal's structure is within 0.1 Å of space group P2_1/m.", "The crystal's relaxation began in space group P2_1/m with 20 atoms in the primitive cell, and didn't keep that symmetry.", "The crystal lies 14 meV per atom above another structure of this formula, one from Alexandria in space group P2_1/c."]}, "run_times": {"this_property": ["r²SCAN+U finite-difference Γ-point phonons with their ground state (40 atoms, 48 k-points, spin-polarised): 3.4 h on 16 vCPUs (Intel Xeon).", "r²SCAN+U single point with Berry-phase polarisation, 61 runs (40 atoms, 140 k-points, spin-polarised): 2.7 to 11 min each on 16 vCPUs, summing to 6.5 h.", "HSE06 single point (40 atoms, 16 k-points, spin-polarised): 66 min on 16 vCPUs (Intel Xeon).", "HSE06 DFPT permittivity and Born charges with their ground state (40 atoms, 16 k-points, further k-points of its own for the field's response, spin-polarised): 48 min on 32 vCPUs (Intel Xeon).", "PBEsol+U single point, 2 runs (40 atoms, 24 k-points, spin-polarised): 25 to 53 s each on 16 vCPUs.", "PBEsol+U search for the lowest filling of the orbitals (40 atoms, 6 k-points, spin-polarised, light settings): 15 min on 4 vCPUs (Intel Xeon).", "PBEsol+U relaxation, 2 runs (40 atoms, spin-polarised): 93 s (24 k-points, 11 steps) and 1.9 min (96 k-points, 2 steps) on 16 vCPUs (Intel Xeon).", "PBEsol+U single point with band energies, 2 runs (40 atoms, 96 k-points, spin-polarised): 58 s (bands at 37 k-points) and 77 s (bands at 106 k-points) on 16 vCPUs (AMD EPYC).", "PBEsol+U DFPT Γ-point phonons, permittivity and Born charges with their ground state (40 atoms, 48 k-points, spin-polarised): 12 h on 16 vCPUs (Intel Xeon).", "Together these used 400 vCPU-hours."]}}